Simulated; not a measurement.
{"material": "amorphous Hf₇₁Zr₁₉Si₁₀ oxynitride with 32% N", "family": "amorphous high-κ oxides", "design": {"base": "Hf", "second": "Si", "second_percent": 10, "third": "Zr", "third_percent": 19, "fourth": null, "fourth_percent": 0, "nitrogen": 32}, "nominal_atomic_percent": {"Hf": 26.06, "N": 20.25, "O": 43.04, "Si": 3.67, "Zr": 6.97}, "method": "One cell of this glass, which learned potentials quenched from the melt and DFT then relaxed. One cell's values scatter about the glass's. Springs kept the hot anions from pairing. So fast a quench leaves more disorder than a real glass has, and the composition may really crystallise or unmix. VASP then calculated the cells in r²SCAN+rVV10 at one k-point, without spin. A cell counts as relaxed if no force is over 0.15 eV/Å. A learned potential proposes how the ions follow a strain or a field, and directions in which it slides are pinned. That can leave one cell's modulus a fifth too high. The moduli are Voigt's averages, an upper bound. Neighbours are counted within 1.32 times the cation's usual distance to its three nearest anions, and their means are over the cations. The mean bond length averages each kind of bond's median. The formation energy is from the elements' crystals and molecules, whose runs had their own cutoff and k-meshes, with no correction. The electrons' responses are plain r²SCAN's. The spectrum is of independent electrons on a finer mesh, with the empty bands raised by HSE06's shift. Tauc's line is fitted where α is 30,000 to 200,000 per cm, and no gap is given where it ends well below the cells' lowest transitions. The index is at 633 nm, from ε∞ in a finite field, with that spectrum's dispersion.", "check_against_measurements": {"summary": "Against measurements on dense films and bulk glasses of oxides and oxynitrides, this method's mean error, and its root-mean-square error in a change, were: density 1% low and 5% (45 cases); Young's modulus 18% low and 21% (29 cases); index 1% high and 3% (34 cases); dielectric constant κ 3% low and 37% (76 cases); Tauc gap 13% low and 23% (31 cases, and 1 with no value). Over amorphous materials of all sorts, they were 1% high and 2% for 50 bond lengths, and 1% high and 13% for 53 coordination numbers. No formation energy or thermal conductivity was compared.", "properties": {"density": {"bar": "met", "least_change_taken_as_resolved": "12%"}, "Young's modulus": {"bar": "missed, with an error in a change of 21% (23% among films), against a bar of 11% and 64% for predicting no change", "least_change_taken_as_resolved": "26%"}, "refractive index": {"bar": "missed, with an error in a change of 4.1% among films, against a bar of 3.5% and 19% for predicting no change", "least_change_taken_as_resolved": "7%"}, "dielectric constant κ": {"bar": "missed, with an error in a change of 37% (45% among films), against a bar of 15% and 90% for predicting no change", "least_change_taken_as_resolved": "57%"}, "Tauc gap": {"bar": "missed, with an error in a change of 23%, against a bar of 9% and 39% for predicting no change", "least_change_taken_as_resolved": "26%"}, "mean bond length": {"bar": "missed, with an error in a change of 2.7% among films, against a bar of 2% and 22% for predicting no change", "least_change_taken_as_resolved": "4%"}, "mean coordination number": {"bar": "missed, with an error in a change of 13% (15% among films), against a bar of 10% and 69% for predicting no change", "least_change_taken_as_resolved": "17%"}}}, "atoms_in_the_cell": {"Hf": 26, "N": 20, "O": 42, "Si": 3, "Zr": 7}, "density_g_per_cm3": 8.369, "youngs_modulus_gpa": 146.839, "mean_coordination": 5.861, "mean_bond_length_angstrom": 2.103, "formation_energy_ev_per_atom": -2.957, "static_dielectric_constant": 22.919, "refractive_index": 2.31, "tauc_gap_ev": 3.592, "bulk_modulus_gpa": 137.757, "shear_modulus_gpa": 55.522, "electronic_dielectric_constant": 5.066, "hse06_gap_between_levels_at_gamma_ev": 3.805, "failures": [], "structure_from_the_learned_potential": {"cubic_cell_side_angstrom": 10.78, "positions_angstrom": {"Hf": [[6.26, 8.126, 4.892], [8.401, 0.137, 4.738], [10.617, 2.051, 3.023], [1.91, 3.131, 0.045], [2.982, 2.095, 3.296], [8.127, 2.851, 1.209], [1.364, 0.034, 5.311], [4.784, 0.382, 5.64], [3.455, 8.236, 9.287], [2.704, 8.919, 2.837], [5.068, 2.725, 0.09], [0.378, 5.352, 2.998], [10.283, 2.352, 8.822], [4.743, 3.422, 7.136], [8.654, 7.703, 2.684], [6.61, 8.719, 8.122], [10.123, 5.056, 10.674], [2.06, 0.08, 0.4], [5.16, 10.765, 2.373], [3.513, 5.734, 4.034], [6.324, 5.404, 2.446], [2.895, 5.884, 0.91], [9.141, 6.699, 8.002], [7.006, 1.576, 8.564], [9.186, 3.562, 6.026], [5.479, 8.132, 1.026]], "N": [[1.48, 1.95, 4.692], [1.026, 1.395, 9.818], [7.335, 6.425, 4.048], [8.163, 5.536, 9.324], [1.226, 9.419, 1.619], [5.44, 7.705, 9.697], [1.169, 4.848, 1.098], [6.878, 1.561, 0.115], [1.542, 1.838, 1.773], [9.171, 5.551, 6.262], [3.337, 0.033, 3.708], [5.757, 3.261, 8.958], [3.897, 9.584, 1.131], [5.912, 1.717, 6.71], [9.07, 1.14, 1.859], [7.129, 7.176, 6.694], [3.667, 4.292, 10.771], [3.402, 4.853, 6.025], [4.569, 6.492, 2.049], [0.543, 0.471, 7.182]], "O": [[8.36, 2.168, 4.761], [9.844, 3.825, 2.051], [7.253, 3.595, 2.888], [2.269, 4.205, 3.555], [6.921, 4.312, 5.815], [4.505, 7.038, 5.38], [10.213, 7.212, 3.961], [2.245, 7.358, 10.527], [2.905, 2.708, 7.484], [2.107, 6.802, 2.798], [2.895, 10.089, 9.319], [5.063, 4.5, 3.761], [8.549, 2.553, 7.648], [9.982, 6.482, 1.542], [5.09, 5.521, 7.748], [0.144, 3.321, 7.041], [9.176, 3.234, 10.309], [7.889, 9.102, 3.973], [4.289, 2.39, 4.962], [5.713, 9.476, 6.326], [6.461, 4.376, 0.629], [4.763, 1.99, 2.147], [8.999, 0.572, 9.265], [3.148, 7.345, 7.574], [6.34, 10.492, 8.858], [6.659, 9.774, 1.354], [5.123, 8.85, 3.371], [0.263, 9.486, 9.662], [0.616, 4.005, 9.477], [10.541, 8.08, 6.652], [3.479, 1.576, 10.454], [10.549, 6.702, 9.554], [6.308, 0.618, 4.088], [10.325, 0.22, 4.22], [10.573, 3.858, 4.409], [1.251, 6.071, 5.18], [1.478, 8.741, 4.726], [9.199, 8.963, 1.153], [7.189, 7.014, 1.44], [3.071, 10.708, 6.532], [8.5, 8.543, 8.733], [8.465, 10.382, 6.589]], "Si": [[0.45, 7.52, 5.248], [7.614, 5.876, 5.678], [3.998, 6.239, 6.766]], "Zr": [[2.304, 0.925, 8.225], [1.617, 3.756, 5.726], [6.286, 2.819, 4.46], [8.259, 10.739, 0.417], [0.148, 8.206, 0.322], [9.967, 9.926, 7.942], [6.25, 5.349, 9.531]]}}, "structure_relaxed_by_dft": {"cubic_cell_side_angstrom": 10.781, "positions_angstrom": {"Hf": [[6.251, 8.127, 4.887], [8.411, 0.132, 4.72], [10.634, 2.045, 3.02], [1.898, 3.146, 0.04], [3.003, 2.127, 3.29], [8.121, 2.85, 1.22], [1.364, 0.028, 5.306], [4.784, 0.357, 5.632], [3.458, 8.255, 9.294], [2.737, 8.907, 2.854], [5.056, 2.71, 0.074], [0.378, 5.356, 3.008], [10.267, 2.39, 8.825], [4.755, 3.436, 7.113], [8.652, 7.692, 2.699], [6.609, 8.693, 8.124], [10.086, 5.075, 10.669], [2.01, 0.064, 0.387], [5.175, 0.001, 2.354], [3.517, 5.736, 4.02], [6.308, 5.396, 2.441], [2.885, 5.912, 0.909], [9.15, 6.709, 7.968], [7.021, 1.57, 8.547], [9.202, 3.543, 6.005], [5.492, 8.141, 1.031]], "N": [[1.487, 1.946, 4.675], [1.011, 1.428, 9.795], [7.324, 6.417, 4.046], [8.188, 5.528, 9.312], [1.234, 9.414, 1.652], [5.427, 7.678, 9.718], [1.168, 4.878, 1.098], [6.873, 1.535, 0.146], [1.549, 1.834, 1.761], [9.159, 5.528, 6.248], [3.37, 0.044, 3.709], [5.769, 3.255, 8.951], [3.896, 9.585, 1.107], [5.903, 1.7, 6.72], [9.062, 1.13, 1.887], [7.141, 7.177, 6.692], [3.676, 4.293, 0.034], [3.414, 4.858, 6.019], [4.554, 6.522, 2.092], [0.545, 0.462, 7.176]], "O": [[8.337, 2.157, 4.772], [9.852, 3.806, 2.029], [7.276, 3.612, 2.904], [2.27, 4.203, 3.551], [6.877, 4.313, 5.808], [4.506, 7.036, 5.368], [10.221, 7.212, 3.971], [2.23, 7.363, 10.497], [2.903, 2.739, 7.479], [2.096, 6.793, 2.805], [2.889, 10.1, 9.311], [5.041, 4.464, 3.728], [8.547, 2.555, 7.629], [9.967, 6.47, 1.563], [5.099, 5.526, 7.753], [0.142, 3.324, 7.038], [9.133, 3.246, 10.304], [7.889, 9.095, 3.982], [4.29, 2.391, 4.985], [5.717, 9.463, 6.34], [6.473, 4.355, 0.627], [4.785, 2.008, 2.155], [9.002, 0.589, 9.256], [3.182, 7.363, 7.578], [6.368, 10.473, 8.866], [6.675, 9.76, 1.378], [5.131, 8.865, 3.368], [0.272, 9.57, 9.763], [0.58, 4.036, 9.492], [10.566, 8.052, 6.666], [3.459, 1.588, 10.426], [10.519, 6.736, 9.571], [6.312, 0.617, 4.078], [10.337, 0.222, 4.219], [10.575, 3.842, 4.396], [1.256, 6.055, 5.178], [1.488, 8.734, 4.731], [9.196, 8.954, 1.177], [7.18, 7.001, 1.446], [3.065, 10.73, 6.533], [8.505, 8.54, 8.716], [8.493, 10.384, 6.577]], "Si": [[0.467, 7.508, 5.254], [7.605, 5.866, 5.675], [4.01, 6.241, 6.763]], "Zr": [[2.324, 0.942, 8.23], [1.636, 3.748, 5.743], [6.28, 2.809, 4.439], [8.263, 10.736, 0.43], [0.143, 8.205, 0.353], [9.967, 9.955, 7.973], [6.269, 5.329, 9.532]]}}, "run_times": ["melt and quench on the learned potential PET-MAD-S 1.6 (with VASP's single points, to correct its pressure), 6 runs (98 to 101 atoms): 6,538 to 8,985 s each on 4 vCPUs (AMD EPYC).", "r²SCAN+rVV10 relaxation in VASP, 6 runs (98 to 101 atoms): 463 to 1,899 s each on 16 vCPUs (AMD EPYC, Intel Xeon).", "r²SCAN response to a field in VASP, 4 runs (98 to 101 atoms): 1,101 to 2,861 s each on 16 vCPUs (AMD EPYC, Intel Xeon).", "r²SCAN+rVV10 force constants in VASP, 4 runs (98 to 101 atoms): 629 to 1,073 s each on 16 vCPUs (AMD EPYC, Intel Xeon).", "r²SCAN+rVV10 elastic constants in VASP, 6 runs (98 to 101 atoms): 884 to 1,282 s each on 16 vCPUs (AMD EPYC, Intel Xeon).", "HSE06 levels in VASP, 4 runs (98 to 101 atoms): 287 to 358 s each on 16 vCPUs (AMD EPYC, Intel Xeon).", "r²SCAN optical spectrum in VASP, 4 runs (98 to 101 atoms): 326 to 849 s each on 16 vCPUs (AMD EPYC)."]}